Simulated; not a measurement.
{"material": "ZrO2 with Ge on 3.12% of the cation sites and Ce on 3.12% of the cation sites, stress-free", "wanted": "its permittivity, stiffness and piezoelectric constants", "series": ["Fluorite oxides with 1 Ge on cation sites and 1 Ce on cation sites, in a cell of 32 formula units, stress-free: the host changes", "ZrO2 with 1 Ge on cation sites and 1 X on cation sites, in a cell of 32 formula units, stress-free: the element X changes", "ZrO2 with n Ge on cation sites and n Ce on cation sites, in a cell of 32 formula units, stress-free: the number n changes"], "method": "Plane-wave PAW DFT in our DFT code, at 0 K, in a neutral periodic cell of 32 formula units, Zr30GeCeO64, with a smooth cutoff centred at 570 eV (510 in HSE06). Structures were searched with the learned potential PET-MAD, and relaxed on the forces of r²SCAN+rVV10. The cations are in one fixed quasi-random arrangement. The search for the tetragonal phase leans against forms in which Hf and Zr lose their eighth bond, so such a form can lie lower. The cell's edges are relaxed and its angles held, but for the monoclinic one. Values in r²SCAN, PBEsol, LDA and HSE06 are each relaxed again in that functional, on its own lattice. Gaps are between the last filled and the first empty level on four k-points that include Γ, after a search for lower electronic states. Optical permittivities and Born charges are by perturbation theory, on k-points that our DFT code refines. The ions' harmonic response, the stiffness and the Berry phases are by finite differences on the k-point (¼, ¼, ¼), and in HSE06 on those four points.", "definitions": "Permittivities are relative and at fixed strain, stiffnesses are at fixed field, and piezoelectric constants are the proper ones. All are those of one domain, with no part from moving walls, hopping defects or a change of phase. Axes 1, 2 and 3 are x, y and z, which lie along or near each cell's a, b and c. In the polar phase a is the long axis, and c points along the polarisation as counted from the fluorite structure. The tetragonal phase has a cell like the fluorite's, and its fourfold axis is that of its largest shift, which is usually a. d33f is along c, with the plane across it clamped. A mean is a third of the trace. The effective polar frequency is that at which one vibration with all the Born charges' strength would give the ions' part of the permittivity. The shifts are means along axis 3, for a field or a strain along it, and linearity is tested only there. Coordinations are Hoppe's effective ones.", "known_errors": ["Mean errors of r²SCAN+rVV10 against measurements at room temperature, with marks that were set beforehand: monoclinic and polar fluorites' static permittivity, 17% on 4 values (mark 25%); bulk yttria-stabilised zirconia's static permittivity, 21% on 4 values (mark 20%) and 44% on 1 change with doping, which misses; doped tetragonal and cubic films' static permittivity, 41% on 6 values (mark 25%), which misses; yttria-stabilised zirconia's optical permittivity, 9% on 1 value (mark 10%).", "For HfO2 and its alloys alone, the sizes were off by these amounts: static permittivity −31 to +145% (8 values).", "For ZrO2 and its alloys alone, the sizes were off by these amounts: static permittivity −11 to +27% (6 values); optical permittivity +9% (1 value).", "Laboratories differ by up to about half on these permittivities. Stiffnesses, piezoelectric constants, strained films and uncompensated vacancies weren't checked against measurements.", "Against denser k-meshes, in one or two doped cells, the semilocal permittivities, stiffnesses and e33 moved by 0.2% at most, and the shears' e by under 2%, but the one k-point splits tetragonal HfO2's two equal principal values by up to 6%.", "In 16 polar cells VASP, along our DFT code's patterns of shifts, differed on average by 2.9% in the ions' part of ε33, 3.7% in e33 and 0.6% in C33.", "In 3 doped hafnias, the standard deviation between two or three quasi-random arrangements was 0 to 2% in the monoclinic phase's mean static permittivity, 1 to 5% in the polar one's, 18 to 39% in the tetragonal one's and 7 to 43% in e33.", "In 5 doped zirconias, the standard deviation between two or three quasi-random arrangements was 0 to 1% in the monoclinic phase's mean static permittivity, 1 to 10% in the polar one's, 2 to 7% in the tetragonal one's and 3 to 32% in e33."], "phases": {"polar orthorhombic (Pca2₁)": {"mean_static_permittivity": {"r²SCAN+rVV10": 25.9, "r²SCAN": 26.9, "PBEsol": 27.3, "LDA": 25.5, "HSE06": 26.0}, "static_permittivity_11_22_33": {"r²SCAN+rVV10": [21.4, 27.6, 28.7], "r²SCAN": [21.9, 29.1, 29.7], "PBEsol": [22.7, 29.5, 29.6], "LDA": [21.4, 27.3, 27.7], "HSE06": [21.2, 28.1, 28.6]}, "mean_optical_permittivity": {"r²SCAN+rVV10": 5.1, "r²SCAN": 5.07, "PBEsol": 5.57, "LDA": 5.56, "HSE06": 4.69}, "e33_C_per_m2": {"r²SCAN+rVV10": -1.79, "r²SCAN": -1.59, "PBEsol": -1.67, "LDA": -1.9, "HSE06": -1.51}, "e31_C_per_m2": {"r²SCAN+rVV10": -1.83, "r²SCAN": -2.09, "PBEsol": -1.68, "LDA": -1.28, "HSE06": -2.18}, "e32_C_per_m2": {"r²SCAN+rVV10": -1.97, "r²SCAN": -1.93, "PBEsol": -1.85, "LDA": -1.8, "HSE06": -1.82}, "e15_C_per_m2": {"r²SCAN+rVV10": -0.25, "r²SCAN": -0.31, "PBEsol": -0.25, "LDA": -0.15, "HSE06": -0.35}, "e24_C_per_m2": {"r²SCAN+rVV10": 0.81, "r²SCAN": 0.84, "PBEsol": 0.85, "LDA": 0.85, "HSE06": 0.79}, "d33_pm_per_V": {"r²SCAN+rVV10": -2.8, "r²SCAN": -2.0, "PBEsol": -2.7, "LDA": -3.7, "HSE06": -1.8}, "d31_pm_per_V": {"r²SCAN+rVV10": -3.3, "r²SCAN": -4.9, "PBEsol": -3.0, "LDA": -0.9, "HSE06": -5.7}, "d32_pm_per_V": {"r²SCAN+rVV10": -3.2, "r²SCAN": -2.9, "PBEsol": -3.1, "LDA": -3.0, "HSE06": -2.4}, "d15_pm_per_V": {"r²SCAN+rVV10": -3.2, "r²SCAN": -4.5, "PBEsol": -3.3, "LDA": -1.8, "HSE06": -5.2}, "d24_pm_per_V": {"r²SCAN+rVV10": 10.0, "r²SCAN": 10.8, "PBEsol": 11.2, "LDA": 10.5, "HSE06": 9.8}, "d33f_pm_per_V": {"r²SCAN+rVV10": -4.79, "r²SCAN": -4.23, "PBEsol": -4.61, "LDA": -5.11, "HSE06": -3.85}, "C11_C22_C33_GPa": {"r²SCAN+rVV10": [342, 378, 374], "r²SCAN": [317, 376, 377], "PBEsol": [334, 366, 362], "LDA": [374, 385, 373], "HSE06": [310, 391, 393]}, "C23_C13_C12_GPa": {"r²SCAN+rVV10": [128, 105, 134], "r²SCAN": [129, 97, 123], "PBEsol": [127, 108, 134], "LDA": [135, 125, 155], "HSE06": [132, 92, 120]}, "C44_C55_C66_GPa": {"r²SCAN+rVV10": [82, 78, 113], "r²SCAN": [79, 70, 106], "PBEsol": [77, 73, 108], "LDA": [82, 83, 119], "HSE06": [82, 68, 106]}, "Hill_bulk_and_shear_moduli_GPa": {"r²SCAN+rVV10": [203, 101], "r²SCAN": [195, 97], "PBEsol": [200, 96], "LDA": [218, 103], "HSE06": [196, 98]}, "gap_eV": {"r²SCAN+rVV10": 2.37, "r²SCAN": 2.33, "PBEsol": 2.09, "LDA": 2.15, "HSE06": 4.13}, "lattice_constants_A": {"r²SCAN+rVV10": [5.287, 5.064, 5.091], "r²SCAN": [5.305, 5.075, 5.105], "PBEsol": [5.272, 5.055, 5.079], "LDA": [5.225, 5.021, 5.04], "HSE06": [5.29, 5.059, 5.089]}, "what_explains_them_in_r²SCAN+rVV10": {"volume_per_cation_site_A3": 34.08, "density_g_per_cm3": 6.051, "by_element": {"Ge": {"coordination": 5.7, "bond_A": 1.934, "bader_charge_e": 2.5, "mean_born_charge_e": 4.46, "shift_against_O_pm_per_MV_per_cm": 0.51, "shift_against_O_pm_per_percent_of_strain": -0.48}, "Zr": {"coordination": 6.6, "bond_A": 2.143, "bader_charge_e": 2.69, "mean_born_charge_e": 5.38, "shift_against_O_pm_per_MV_per_cm": 0.99, "shift_against_O_pm_per_percent_of_strain": -1.28}, "Ce": {"coordination": 6.7, "bond_A": 2.262, "bader_charge_e": 2.41, "mean_born_charge_e": 5.52, "shift_against_O_pm_per_MV_per_cm": 1.32, "shift_against_O_pm_per_percent_of_strain": -1.92}, "O": {"coordination": 3.3, "bond_A": 2.135, "bader_charge_e": -1.34, "mean_born_charge_e": -2.68}}, "largest_shear_stress_that_the_held_shape_leaves_GPa": 0.7, "anions'_mean_polar_shift_A": 0.261, "effective_polar_frequency_per_cm": 299, "ions'_part_of_the_permittivity_33": {"linear": 23.7, "between fields of ±1 MV/cm": 23.7}, "with_the_ions_clamped": {"e33_C_per_m2": 0.63, "C33_GPa": 424}, "ions'_part_of_e33_C_per_m2": {"linear": -2.42, "between strains of ±0.5%": -2.42}}, "second_code": {"method": "VASP 6.6.1, in r²SCAN+rVV10 at 600 eV on a shifted 2×2×2 k-mesh, from its own forces, stresses and Berry phases at our DFT code's structure, with the ions free only along our DFT code's patterns of shifts", "ions'_part_of_the_permittivity_33": {"our DFT code": 23.69, "VASP": 23.64}, "e33_C_per_m2": {"our DFT code": -1.79, "VASP": -1.83}, "C33_GPa": {"our DFT code": 374, "VASP": 373}}}, "tetragonal (P4₂/nmc)": {"mean_static_permittivity": {"r²SCAN+rVV10": 41.4, "r²SCAN": 47.5, "PBEsol": 43.0, "LDA": 33.1, "HSE06": 44.8}, "static_permittivity's_principal_values": {"r²SCAN+rVV10": [19.9, 51.6, 52.6], "r²SCAN": [19.5, 61.3, 61.8], "PBEsol": [21.7, 52.5, 54.8], "LDA": [25.4, 36.9, 37.1], "HSE06": [19.7, 56.7, 58.0]}, "mean_optical_permittivity": {"r²SCAN+rVV10": 5.14, "r²SCAN": 5.11, "PBEsol": 5.64, "LDA": 5.65, "HSE06": 4.75}, "Hill_bulk_and_shear_moduli_GPa": {"r²SCAN+rVV10": [191, 73]}, "gap_eV": {"r²SCAN+rVV10": 2.69, "r²SCAN": 2.63, "PBEsol": 2.4, "LDA": 2.51, "HSE06": 4.32}, "lattice_constants_A": {"r²SCAN+rVV10": [5.202, 5.091, 5.087], "r²SCAN": [5.231, 5.101, 5.097], "PBEsol": [5.176, 5.08, 5.075], "LDA": [5.047, 5.086, 5.047], "HSE06": [5.206, 5.083, 5.08]}, "share_of_Hf_and_Zr_with_eight_bonds_of_those_that_vacancies_allow": {"r²SCAN+rVV10": 1.0, "r²SCAN": 1.0, "PBEsol": 1.0, "LDA": 1.0, "HSE06": 1.0}, "what_explains_them_in_r²SCAN+rVV10": {"volume_per_cation_site_A3": 33.68, "density_g_per_cm3": 6.122, "by_element": {"Ge": {"coordination": 4.0, "bond_A": 1.792, "bader_charge_e": 2.48, "mean_born_charge_e": 3.86, "shift_against_O_pm_per_MV_per_cm": 0.82}, "Zr": {"coordination": 6.7, "bond_A": 2.154, "bader_charge_e": 2.7, "mean_born_charge_e": 5.46, "shift_against_O_pm_per_MV_per_cm": 1.91}, "Ce": {"coordination": 7.7, "bond_A": 2.296, "bader_charge_e": 2.42, "mean_born_charge_e": 5.38, "shift_against_O_pm_per_MV_per_cm": 1.29}, "O": {"coordination": 3.2, "bond_A": 2.136, "bader_charge_e": -1.34, "mean_born_charge_e": -2.7}}, "anions'_mean_tetragonal_shift_along_a_b_c_A": [0.26, 0.07, 0.04], "effective_polar_frequency_per_cm": 228, "ions'_part_of_the_permittivity_33": {"linear": 47.3, "between fields of ±1 MV/cm": 47.3}}}, "monoclinic (P2₁/c)": {"mean_static_permittivity": {"r²SCAN+rVV10": 20.1, "r²SCAN": 20.6, "PBEsol": 21.0, "LDA": 19.9, "HSE06": 19.6}, "static_permittivity's_principal_values": {"r²SCAN+rVV10": [16.9, 20.6, 22.9], "r²SCAN": [17.5, 21.1, 23.3], "PBEsol": [17.6, 21.5, 23.8], "LDA": [16.5, 20.4, 22.6], "HSE06": [16.9, 20.1, 21.9]}, "mean_optical_permittivity": {"r²SCAN+rVV10": 4.91, "r²SCAN": 4.88, "PBEsol": 5.35, "LDA": 5.34, "HSE06": 4.52}, "Hill_bulk_and_shear_moduli_GPa": {"r²SCAN+rVV10": [203, 80]}, "gap_eV": {"r²SCAN+rVV10": 2.5, "r²SCAN": 2.47, "PBEsol": 2.23, "LDA": 2.29, "HSE06": 4.27}, "lattice_constants_A": {"r²SCAN+rVV10": [5.349, 5.146, 5.193], "r²SCAN": [5.372, 5.163, 5.194], "PBEsol": [5.33, 5.137, 5.189], "LDA": [5.273, 5.095, 5.162], "HSE06": [5.356, 5.154, 5.176]}, "what_explains_them_in_r²SCAN+rVV10": {"angles_deg": [90.0, 90.0, 99.0], "volume_per_cation_site_A3": 35.3, "density_g_per_cm3": 5.841, "by_element": {"Ge": {"coordination": 5.6, "bond_A": 1.929, "bader_charge_e": 2.51, "mean_born_charge_e": 4.49, "shift_against_O_pm_per_MV_per_cm": 0.77}, "Zr": {"coordination": 6.6, "bond_A": 2.138, "bader_charge_e": 2.68, "mean_born_charge_e": 5.31, "shift_against_O_pm_per_MV_per_cm": 0.58}, "Ce": {"coordination": 6.6, "bond_A": 2.245, "bader_charge_e": 2.41, "mean_born_charge_e": 5.46, "shift_against_O_pm_per_MV_per_cm": 0.61}, "O": {"coordination": 3.3, "bond_A": 2.134, "bader_charge_e": -1.33, "mean_born_charge_e": -2.64}}, "largest_shear_stress_that_the_held_shape_leaves_GPa": 0.9, "effective_polar_frequency_per_cm": 343, "ions'_part_of_the_permittivity_33": {"linear": 15.7, "between fields of ±1 MV/cm": 15.7}}}}, "changes": {"from": "ZrO2, stress-free", "the polar phase's mean static permittivity": {"r²SCAN+rVV10": 0.9, "r²SCAN": 1.1, "PBEsol": 0.9, "LDA": 1.0, "HSE06": 1.2, "methods_agree_on_the_sign": "yes"}, "the polar phase's e33, in C/m²": {"r²SCAN+rVV10": -0.13, "r²SCAN": -0.11, "PBEsol": -0.11, "LDA": -0.12, "HSE06": -0.1, "methods_agree_on_the_sign": "yes"}, "the polar phase's d33 with its plane clamped, in pm/V": {"r²SCAN+rVV10": -0.36, "r²SCAN": -0.33, "PBEsol": -0.32, "LDA": -0.35, "HSE06": -0.29, "methods_agree_on_the_sign": "yes"}, "the tetragonal phase's mean static permittivity": {"r²SCAN+rVV10": -7.3, "r²SCAN": -9.3, "PBEsol": -8.5, "LDA": -7.1, "HSE06": -7.5, "methods_agree_on_the_sign": "yes"}, "the monoclinic phase's mean static permittivity": {"r²SCAN+rVV10": 0.3, "r²SCAN": 0.5, "PBEsol": 0.4, "LDA": 0.4, "HSE06": 0.4, "methods_agree_on_the_sign": "yes"}}, "r²SCAN+rVV10_structure_of_the_polar_phase": {"cell_A": [[10.574, 0.0, 0.0], [0.0, 10.129, 0.0], [0.0, 0.0, 10.181]], "fractional_positions": {"Ge": "0.9688 0.0041 0.9846", "Zr": "0.9851 0.9895 0.5035; 0.0147 0.7656 0.7598; 0.0214 0.7595 0.2479; 0.9859 0.4895 0.0029; 0.9914 0.4946 0.4936; 0.0147 0.2610 0.7492; 0.0148 0.2512 0.2476; 0.7601 0.9926 0.7492; 0.7725 0.9920 0.2459; 0.7385 0.7591 0.0017; 0.7342 0.7610 0.4973; 0.7678 0.4904 0.2522; 0.7350 0.2600 0.9981; 0.7366 0.2543 0.4962; 0.4873 0.9925 0.0024; 0.4846 0.9888 0.5006; 0.5113 0.7605 0.7533; 0.5175 0.7549 0.2507; 0.4840 0.4901 0.0039; 0.4840 0.4898 0.5002; 0.5120 0.2564 0.7488; 0.5168 0.2571 0.2504; 0.2639 0.9944 0.7539; 0.2690 0.9889 0.2534; 0.2383 0.7567 0.0046; 0.2326 0.7574 0.5063; 0.2637 0.4941 0.7518; 0.2642 0.4881 0.2513; 0.2347 0.2511 0.9977; 0.2341 0.2556 0.5004", "Ce": "0.7604 0.4991 0.7423", "O": "0.8614 0.8662 0.8767; 0.8829 0.8537 0.6254; 0.8664 0.8528 0.3688; 0.9097 0.8755 0.1159; 0.9330 0.6008 0.8321; 0.8238 0.5924 0.5531; 0.9378 0.5870 0.3140; 0.8201 0.5948 0.0755; 0.8700 0.3527 0.8756; 0.8888 0.3555 0.6182; 0.8670 0.3533 0.3719; 0.8851 0.3542 0.1240; 0.9344 0.0904 0.8238; 0.8173 0.0891 0.5727; 0.9336 0.0898 0.3262; 0.8203 0.0890 0.0607; 0.6116 0.8985 0.8748; 0.6321 0.8910 0.6251; 0.6167 0.8923 0.3748; 0.6452 0.8894 0.1260; 0.6794 0.6715 0.8287; 0.5754 0.6499 0.5821; 0.6827 0.6564 0.3232; 0.5693 0.6570 0.0726; 0.6081 0.3878 0.8770; 0.6296 0.3837 0.6182; 0.6160 0.3910 0.3735; 0.6369 0.3936 0.1244; 0.6830 0.1610 0.8185; 0.5681 0.1533 0.5710; 0.6873 0.1572 0.3175; 0.5715 0.1567 0.0740; 0.3615 0.8596 0.8766; 0.3831 0.8562 0.6270; 0.3659 0.8520 0.3768; 0.3974 0.8578 0.1250; 0.4315 0.5925 0.8262; 0.3215 0.5925 0.5753; 0.4333 0.5881 0.3226; 0.3189 0.5895 0.0773; 0.3610 0.3575 0.8759; 0.3832 0.3565 0.6256; 0.3647 0.3548 0.3758; 0.3864 0.3534 0.1257; 0.4307 0.0930 0.8249; 0.3173 0.0897 0.5740; 0.4364 0.0900 0.3235; 0.3186 0.0895 0.0733; 0.1016 0.9031 0.8981; 0.1328 0.8945 0.6357; 0.1158 0.8911 0.3838; 0.1585 0.8698 0.1441; 0.1829 0.6667 0.8224; 0.0684 0.6581 0.5804; 0.1813 0.6498 0.3343; 0.0735 0.6499 0.0763; 0.1142 0.3973 0.8726; 0.1368 0.3931 0.6228; 0.1153 0.3866 0.3714; 0.1357 0.3800 0.1225; 0.1827 0.1629 0.8177; 0.0673 0.1566 0.5720; 0.1829 0.1551 0.3211; 0.0628 0.1358 0.0652"}}, "run_times": ["one phase's search with PET-MAD, and its r²SCAN+rVV10 relaxations in our DFT code, 6 runs (96 atoms): 147 to 415 s each on 8 vCPUs (Intel Xeon).", "r²SCAN+rVV10 relaxations and responses to fields and strains, for 3 phases, in our DFT code (96 atoms): 5,131 s on 16 vCPUs (Intel Xeon).", "the phases relaxed again in r²SCAN, in our DFT code, with steps from PET-MAD (96 atoms): 208 s on 8 vCPUs (AMD EPYC).", "r²SCAN relaxations and responses to fields and strains, for 3 phases, in our DFT code (96 atoms): 1,718 s on 16 vCPUs (AMD EPYC).", "the phases relaxed again in PBEsol, in our DFT code, with steps from PET-MAD (96 atoms): 187 s on 8 vCPUs (Intel Xeon).", "PBEsol relaxations and responses to fields and strains, for 3 phases, in our DFT code (96 atoms): 1,387 s on 16 vCPUs (AMD EPYC).", "the phases relaxed again in LDA, in our DFT code, with steps from PET-MAD (96 atoms): 291 s on 8 vCPUs (Intel Xeon).", "LDA relaxations and responses to fields and strains, for 3 phases, in our DFT code (96 atoms): 1,240 s on 16 vCPUs (Intel Xeon 6975P-C).", "HSE06 relaxations and responses to fields and strains, for 3 phases, in our DFT code (96 atoms): 380 s on one H100."]}